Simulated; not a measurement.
{"formula": "Ni2Si", "space_group": "Pnma", "property": "plasma frequency and Fermi velocity", "method": {"name": "r²SCAN", "program": "The DFT code and BoltzTraP2 26.3.1", "known_error": "In our tests on 28 metals, its plasma frequencies missed the measured ones by 13% in the median and were mostly too high, most of all in the magnets Fe and FeSn, at 1.7 and 2.6 times the measured."}, "notes": ["BoltzTraP2 interpolated the bands from 280 irreducible k-points. The sums over the Fermi surface are at 300 K, without spin–orbit coupling. The plasma frequency is Drude's, unscreened. All electrons are taken to have one mean free path λ, which isn't calculated. Correlations that make electrons heavier are left out."], "structure": {"cell": {"a": 4.935, "b": 3.698, "c": 7.006}, "sites": [["Ni", "4c", 0.042, 0.25, 0.2058], ["Ni", "4c", 0.1707, 0.25, 0.56], ["Si", "4c", 0.2102, 0.25, 0.8857]], "relaxed_in": "r²SCAN", "starting_structure": "a measured one from the Crystallography Open Database"}, "values": {"plasma_frequency_eV": 4.38, "rms_fermi_velocity_1e5_m_per_s": 3.97, "resistivity_times_mean_free_path_1e-16_ohm_m2": 11.6, "lowest_plasma_frequency_eV": 4.16, "highest_plasma_frequency_eV": 4.5, "resistivity_times_mean_free_path_along_best_axis_1e-16_ohm_m2": 10.5, "resistivity_times_mean_free_path_along_worst_axis_1e-16_ohm_m2": 12.9}, "measured": ["Measured: plasma energy 2.4 eV (optical)."], "ground_state": {"method": "r²SCAN", "program": "dft", "energy_above_hull_meV_per_atom": 0, "magnetic_order": "none"}, "notes_on_the_results": {"notes": ["The plasma frequency is 4.50 eV along b, 4.47 along a and 4.16 along c, with a root mean square of 4.38.", "The resistivity times λ is 10.5 × 10⁻¹⁶ Ω m² along a, 11.6 along b and 12.9 along c, with a harmonic mean of 11.6."]}, "run_times": {"this_property": ["r²SCAN single point with band energies, 3 runs (12 atoms, 336 k-points): from 13 s (bands at 108 k-points) to 15 s (bands at 320 k-points) on 16 vCPUs, summing to 41 s.", "BoltzTraP2, band interpolation and Boltzmann transport, 2 runs (12 atoms, 6 bands): 5 s (108 irreducible k-points) and 5 s (280 irreducible k-points) on 4 vCPUs (Intel Xeon).", "Together these used 12 vCPU-minutes."]}}